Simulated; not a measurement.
{"formula": "InAl3Te4", "space_group": "P6_3mc", "property": "dielectric response", "method": {"name": "r²SCAN perturbation theory for the field, and r²SCAN+rVV10 finite displacements for the vibrations, at 0 K", "program": "dft", "known_error": "In our tests against measurements, in r²SCAN, electronic permittivities of main-group and closed-shell compounds were typically 4% too high (65 crystals), and static ones under 20 were 4% off (85, mostly measured at room temperature)."}, "notes": ["In our tests on crystals that have gaps under 1.5 eV and no Pb or Bi, the electronic permittivity was up to 40% off.", "The indices and the reflectance, at normal incidence, hold well below the gap and above the vibrations, and the polarisability is by Clausius and Mossotti's relation. A single permittivity is a mean over directions, and the single index and the reflectance follow from the mean electronic permittivity. The principal indices are listed lowest first, and the birefringence is their spread.", "Tensors have x along a and y in the plane of a and b, and a Born tensor is that of the atom at its site's listed position, with a row for each direction of the field. An element's sites are numbered in the structure's order.", "The listed frequencies are harmonic, at Γ and transverse, with each degenerate set given once. Stability away from Γ wasn't calculated.", "The static permittivity is for a cell that keeps its shape, so it leaves out any part from a piezoelectric strain.", "The values leave out spin–orbit coupling.", "The remaining notes are on the crystal's structure and ground state.", "Without spin–orbit coupling, a narrow gap in r²SCAN+rVV10 of a compound of Sb, Te, Hg or Tl can be too wide as well as too narrow."], "caution": "Some of these results are doubtful; see the notes after them.", "values": {"static_permittivity": 8.99, "electronic_permittivity": 7.39, "ionic_permittivity": 1.61, "refractive_index": 2.72, "principal_refractive_indices": [2.501, 2.821, 2.821], "birefringence": 0.32, "reflectance_below_the_gap": 0.214, "electronic_polarisability_Å3_per_formula_unit": 42.0, "static_permittivity_tensor": [[10.2, 0, 0], [0, 10.2, 0], [0, 0, 6.59]], "electronic_permittivity_tensor": [[7.96, 0, 0], [0, 7.96, 0], [0, 0, 6.25]], "born_charges_e": [{"site": "In", "mean": 1.67, "tensor": [[2.16, 0, 0], [0, 2.16, 0], [0, 0, 0.69]]}, {"site": "Al1", "mean": 1.67, "tensor": [[2.01, 0, 0], [0, 2.01, 0], [0, 0, 0.99]]}, {"site": "Al2", "mean": 1.62, "tensor": [[2.0, 0, 0], [0, 2.0, 0], [0, 0, 0.85]]}, {"site": "Al3", "mean": 1.63, "tensor": [[2.02, 0, 0], [0, 2.02, 0], [0, 0, 0.85]]}, {"site": "Te1", "mean": -1.66, "tensor": [[-2.02, 0, 0], [0, -2.02, 0], [0, 0, -0.95]]}, {"site": "Te2", "mean": -1.58, "tensor": [[-2.0, 0, 0], [0, -2.0, 0], [0, 0, -0.75]]}, {"site": "Te3", "mean": -1.6, "tensor": [[-2.01, 0, 0], [0, -2.01, 0], [0, 0, -0.79]]}, {"site": "Te4", "mean": -1.74, "tensor": [[-2.16, 0, 0], [0, -2.16, 0], [0, 0, -0.89]]}], "infrared_active_frequencies_cm-1": [18, 33, 42, 50, 93, 99, 147, 185, 255, 257, 259, 273, 362, 433], "permittivity_that_each_adds": [0.0, 0.0, 0.01, 0.0, 0.0, 0.0, 0.43, 0.04, 0.45, 0.39, 0.22, 0.06, 0.01, 0.0], "other_optical_frequencies_cm-1": [11, 13, 21, 24, 42, 49, 95, 98, 147, 187, 255, 257, 259, 276, 364, 433], "highest_polar_longitudinal_frequency_cm-1": 433}, "structure": {"cell": {"a": 4.131, "c": 34.981}, "sites": [["In", "2a", 0, 0, 0], ["Al", "2a", 0, 0, 0.0758], ["Al", "2b", "1/3", "2/3", 0.2494], ["Al", "2b", "1/3", "2/3", 0.3227], ["Te", "2a", 0, 0, 0.2138], ["Te", "2a", 0, 0, 0.3581], ["Te", "2b", "1/3", "2/3", 0.1113], ["Te", "2b", "1/3", "2/3", 0.9576]], "relaxed_in": "r²SCAN+rVV10", "starting_structure": "a calculated one, made by putting other elements into a structure from the Materials Project or the Crystallography Open Database and relaxing it with the learned potential PET-OMat"}, "ground_state": {"method": "r²SCAN+rVV10", "program": "dft", "energy_above_hull_meV_per_atom": 15, "magnetic_order": "none"}, "notes_on_the_results": {"notes": ["Of the 1.61 that the ions add to the mean permittivity, 0.45 comes from the vibration at 255 cm⁻¹ (kinetic energy 83% Al and 17% Te), 0.43 from that at 147 cm⁻¹ (52% In and 48% Te) and 0.39 from that at 257 cm⁻¹ (84% Al and 16% Te). The polar vibrations' mean frequency, weighted by what each adds and taken over inverse squares, is 205 cm⁻¹. That leaves out those under 147 cm⁻¹, which together add only 0.01.", "The lowest optical vibration's kinetic energy is 65% Te and 27% In, and the highest one's 98% Al.", "The lowest frequency is too near zero to tell whether the crystal would distort, since for such a vibration a real one under 20 cm⁻¹ can't be told from an imaginary one."]}, "run_times": {"this_property": ["r²SCAN+rVV10 finite-difference Γ-point phonons with their ground state (16 atoms, 49 k-points): 2.4 min on 16 vCPUs (Intel Xeon).", "r²SCAN DFPT permittivity and Born charges with their ground state (16 atoms, 49 k-points, 162-point k-mesh for the density and further k-points of its own for the field's response): 1.7 min on 16 vCPUs (Intel Xeon).", "Together these used 65 vCPU-minutes."]}}